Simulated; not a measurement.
{"formula": "MgCr2V2S8", "space_group": "Imm2", "property": "electric field gradients and quadrupole couplings", "method": {"name": "r²SCAN", "program": "dft", "known_error": "In our tests on 74 crystals, none a known magnet or with a U, 83 quadrupole couplings lay typically 10% from the measured ones, but small ones can be far off, and in four salts with nearly degenerate d orbitals Fe's Mössbauer splittings were mostly 1.6 to 3 times too large."}, "notes": ["The gradients are for atoms at rest. Vzz is the tensor's principal value of largest size. A coupling is the size of eQVzz/h, for the isotope's tabulated quadrupole moment Q (Stone, IAEA, INDC(NDS)-0833, 2021). A site's number counts its element's sites in the structure's order.", "The gradients are those of the magnetic state, whose order, uneven filling of the orbitals or slight distortion can give a site a gradient or an asymmetry that the structure's symmetry forbids. Where it makes a site's atoms differ, the largest is given. An NQR line leaves out the hyperfine field of that order, which would split it.", "The remaining notes are on the crystal's structure and ground state.", "r²SCAN can choose the wrong magnetic order, or give one to a crystal that really has none."], "caution": "Some of these results are doubtful; see the notes after them.", "structure": {"cell": {"a": 6.93, "b": 7.131, "c": 9.887}, "sites": [["Mg", "2a", 0, 0, 0], ["Cr", "4d", 0, 0.2447, 0.3695], ["V", "4c", 0.217, 0, 0.6018], ["S", "4c", 0.2405, 0, 0.3719], ["S", "4c", 0.2734, 0, 0.853], ["S", "4d", 0, 0.2437, 0.6154], ["S", "4d", 0, 0.2818, 0.1286]], "relaxed_in": "r²SCAN", "starting_structure": "a calculated one from the Materials Project"}, "values": {"sites": {"Mg": {"Vzz_1e21_V_per_m2": -0.44, "asymmetry": 0.71, "isotope": "25Mg", "quadrupole_coupling_size_MHz": 2.14, "highest_NQR_line_MHz": 0.594}, "Cr": {"Vzz_1e21_V_per_m2": 1.0, "asymmetry": 0.29, "isotope": "53Cr", "quadrupole_coupling_size_MHz": 3.63, "highest_NQR_line_MHz": 1.84}, "V": {"Vzz_1e21_V_per_m2": -4.04, "asymmetry": 0.68, "Vzz_axis": "along b", "isotope": "51V", "quadrupole_coupling_size_MHz": 5.08, "highest_NQR_line_MHz": 1.04}, "S1": {"Vzz_1e21_V_per_m2": -4.49, "asymmetry": 0.38, "isotope": "33S", "quadrupole_coupling_size_MHz": 7.54, "highest_NQR_line_MHz": 3.86}, "S2": {"Vzz_1e21_V_per_m2": -2.22, "asymmetry": 0.19, "isotope": "33S", "quadrupole_coupling_size_MHz": 3.72, "highest_NQR_line_MHz": 1.87}, "S3": {"Vzz_1e21_V_per_m2": -4.42, "asymmetry": 0.91, "isotope": "33S", "quadrupole_coupling_size_MHz": 7.41, "highest_NQR_line_MHz": 4.18}, "S4": {"Vzz_1e21_V_per_m2": -3.27, "asymmetry": 0.14, "isotope": "33S", "quadrupole_coupling_size_MHz": 5.49, "highest_NQR_line_MHz": 2.75}}}, "ground_state": {"method": "r²SCAN", "program": "dft", "energy_above_hull_meV_per_atom": 45, "magnetic_order": "ferromagnetic"}, "notes_on_the_results": {"notes": ["By Löwdin's projections, V's d orbitals hold 3.63 electrons, and dxy + dx²−y² − (dxz + dyz)/2 − dz² is −0.26, with z along the axis of Vzz. These counts move charge from anions to cations, so they compare only between sites with like neighbours, and to about 0.03 electron. A positive imbalance makes Vzz more positive, but uneven p orbitals, which aren't counted, often outweigh it.", "Where the asymmetry is near 1, Vzz's sign and axis say little.", "The remaining notes are on the crystal's structure and ground state.", "Calculated moments can open a gap as narrow as this crystal's in one that is really a metal, as r²SCAN's do in TaSe₂, though a real gap may also be wider."]}, "run_times": {"this_property": ["r²SCAN single point with electric field gradients (13 atoms, 180 k-points, spin-polarised): 28 s on 16 vCPUs (AMD EPYC).", "r²SCAN single point (13 atoms, 180 k-points, spin-polarised): 30 s on 16 vCPUs (AMD EPYC).", "Together these used 15 vCPU-minutes."]}}